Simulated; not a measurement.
{"formula": "Ba3Ca2Sb3", "space_group": "P6_3/mcm", "property": "effective masses", "method": {"name": "r²SCAN+rVV10 without spin–orbit coupling or phonons, as the bare bands' conductivity masses, averaged over each edge's carriers at 300 K", "program": "The DFT code and BoltzTraP2 26.3.1", "known_error": "Our tests don't cover masses that fail their checks, or that are from a gap under 0.1 eV."}, "notes": ["Carrier masses, by BoltzTraP2 on the DFT code's bands in r²SCAN+rVV10 without spin–orbit coupling, whose gap is 0.09 eV. They are averaged over the carriers in all of a band edge's valleys at 300 K, with one relaxation time. The figures in these notes are only a guide, and aren't given as values.", "The remaining notes are on the crystal's structure and ground state.", "r²SCAN+rVV10 can choose the wrong magnetic order, or give one to a crystal that really has none."], "caution": "Some of these results are doubtful; see the notes after them.", "values": {"electron_mass_mₑ": null, "hole_mass_mₑ": null}, "structure": {"cell": {"a": 9.721, "c": 7.27}, "sites": [["Ba", "6g", 0.2544, 0, 0.25], ["Ca", "4d", "1/3", "2/3", 0], ["Sb", "6g", 0.6041, 0, 0.25]], "relaxed_in": "r²SCAN+rVV10", "starting_structure": "a calculated one from the Alexandria database"}, "ground_state": {"method": "r²SCAN+rVV10", "program": "dft", "energy_above_hull_meV_per_atom": 65, "magnetic_order": "ferromagnetic", "kind_of_order_is_decided_in_this_method": false}, "notes_on_the_results": {"notes": ["Electrons, whose edge lies at Γ: 0.44 mₑ in the ab plane and 0.27 along c, with a harmonic mean of 0.36. Their density-of-states mass, that of one band with both spins which would hold as many carriers as all their valleys do, is 0.32 mₑ. At the edge's own wavevector, the next band of its spin lies 0.24 eV higher. Among the states within 0.1 eV of the edge, that vertical distance falls to about 0.14 eV. The other spin's edge lies about 0.01 eV higher.", "Holes, whose edge lies at Γ: 0.66 mₑ in the ab plane and 0.36 along c, with a harmonic mean of 0.52. Their density-of-states mass, that of one band with both spins which would hold as many carriers as all their valleys do, is 0.40 mₑ. At the edge's own wavevector, the next band of its spin lies 0.89 eV lower. Among the states within 0.1 eV of the edge, that vertical distance falls to about 0.05 eV. The other spin's edge lies about 0.02 eV lower.", "With a gap under 0.1 eV the masses are unsure, since a slight error in the levels could close it, or change a light mass greatly.", "The remaining notes are on the crystal's structure and ground state.", "The magnetic order is undecided, since a rougher run with opposed spins, which are slight within the atomic spheres, ended near or below parallel spins and wasn't followed up. DFT often gives a metal weak moments that the real one lacks, so this one's may not be real.", "In r²SCAN+rVV10, a gap as narrow as this crystal's is often half the real one, or less."]}, "run_times": {"this_property": ["r²SCAN+rVV10 single point with band energies, 6 runs (16 atoms, 175 k-points, spin-polarised): from 33 s (bands at 20 k-points) to 4.4 min (bands at 320 k-points) on 16 vCPUs (Intel Xeon), summing to 14 min.", "BoltzTraP2, band interpolation and Boltzmann transport (16 atoms, 9 bands, 345 irreducible k-points): 8 s on 4 vCPUs (AMD EPYC).", "Together these used 3.6 vCPU-hours."]}}